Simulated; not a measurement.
{"material": "amorphous SiO₂/largely crystalline HfO₂ with an oxide layer of 50% Ag and 50% V", "family": "dipole layers between amorphous silica and largely crystalline hafnia", "design": {"dopant": "Ag", "codopant": "V", "share": 50}, "added_cations_1e14_per_cm2": {"Ag": 3.63, "V": 3.63}, "method": "Learned potentials made this structure. NEP89 quenched the two films, and PET-MAD relaxed them, and then, with every mass set to 25 u, melted the middle of the stack at 5000 K, held it at 3200 K for 4.5 ps, cooled it to 1400 K in 9 ps and then to 100 K, and relaxed it. r²SCAN at 500 eV (PAW, Γ point, dipole correction) then relaxed it for up to 12 steps, towards 0.12 eV/Å. Atoms tagged 0 stayed where the potentials put them, and those tagged 2 moved as one body. The undoped stacks' and crystalline oxides' values were calculated beforehand in the DFT code, with the same PAW files. A threshold shift is the vacuum step of a blank, which is the same stack with a layer of HfO₂, less this stack's.", "check_against_measurements": "This method missed its check: for six elements, differences between mean shifts were 0.32 V off, where 0.25 was allowed and predicting no change gives 0.44. That supports a large change's direction, and not its size. The other quantities are unchecked. No measured shift was compared for Ag. No measured shift was compared for V.", "limits": "There is no silicon channel, gate metal or fixed charge, and the layer was put at the interface by hand. The potentials have no explicit long-range electrostatics. PET-MAD's energies favour large dipoles more than r²SCAN's do, so it probably exaggerates differences between layers. The slab's free faces can set its gap. The melt's height is fixed by an assumed volume for each oxide, which the added thickness mostly repeats.", "note": "This is one small glass. Its step scatters from glass to glass by 0.6 to 1.2 V, depending on the layer, so only the mean of many is a prediction. A state's shares are as the DFT code divides it among the atoms, and another division would give other shares.", "zero_of_the_shifts": "The blank only adds HfO₂ to HfO₂, which should shift nothing, yet its vacuum step lies 0.26 ± 0.05 V from that of the stack with no layer, for an unknown cause. So the zero of these shifts is unsure by about that much, and those from the blank were mostly more negative than the measured ones.", "threshold_shift_of_all_cells_V": {"mean": -0.588, "standard_error": 0.077, "cells": 123, "mean_from_the_stack_with_no_layer": -0.32}, "r2SCAN": {"vacuum_step_hafnia_less_silica_eV": 0.274, "slab_gap_eV": 1.118, "highest_filled_state_shares": {"O": 0.96, "Si": 0.0, "Hf": 0.04, "V": 0.0, "Ag": 0.0}, "lowest_empty_state_shares": {"O": 0.24, "Si": 0.01, "Hf": 0.01, "V": 0.71, "Ag": 0.02}, "threshold_shift_V": -2.66, "largest_force_left_eV_per_angstrom": 0.302, "dopants": {"Ag": {"effective_coordination_number": 3.16, "oxygen_bond_angstrom": 2.254, "share_of_its_oxygens_on_Si": 0.4, "share_of_its_oxygens_on_Hf": 0.7}, "V": {"effective_coordination_number": 3.89, "oxygen_bond_angstrom": 1.725, "share_of_its_oxygens_on_Si": 0.19, "share_of_its_oxygens_on_Hf": 0.75}}, "Si_O_Si_bridges": 42, "oxygens_on_one_Si": 12, "O_O_bonds": 0}, "structure_from_the_learned_potentials": {"cell_angstrom": [10.5, 10.5, 29.0], "elements": "O Si Si Si O O O Si O O O Si Si O Si O Si Si Si O Si O O Si O O O Si Si O O O O O Si O O Si O O Si O O O O Si O O Si O O O O Si O Si O O O Si Si O O Si O O O O O O O O Hf O O Hf O O O O Hf O O Hf Hf O Hf O O O Hf O Hf O O O O O Hf O Hf O O O Hf O O Hf O O Hf Hf O O Hf O O O O Hf Hf O O O O Hf O Hf O O Hf O O O Hf O O O Hf O Hf O O Hf V O O O Ag Ag Ag O O V Ag O O O V O O O V O", "tags": "11100011111001000110111001011001110001011000001100101011000001110010000121212211121221122211111221212111221211112122221122111122221211222222112111111111111111111111", "positions_angstrom": [[3.574, 3.356, 12.445], [4.168, 4.309, 11.296], [6.346, 7.454, 8.997], [1.159, 3.825, 5.83], [6.919, 7.622, 5.846], [6.469, 1.469, 6.067], [10.111, 4.109, 9.747], [8.88, 3.6, 10.682], [9.702, 0.264, 12.918], [7.835, 0.509, 11.021], [1.622, 5.844, 13.402], [8.874, 3.632, 6.155], [10.361, 4.846, 8.331], [7.419, 5.946, 17.422], [3.841, 4.795, 5.634], [1.033, 4.197, 7.417], [7.846, 0.888, 6.744], [7.195, 1.262, 9.717], [4.722, 10.018, 9.735], [4.77, 3.497, 5.235], [6.92, 5.625, 11.462], [10.273, 0.749, 10.245], [1.944, 10.261, 13.006], [8.081, 8.376, 6.729], [1.217, 0.791, 8.067], [8.335, 4.879, 11.495], [1.856, 8.238, 7.247], [2.571, 9.558, 11.683], [0.682, 10.345, 9.291], [8.982, 2.022, 6.449], [10.392, 9.069, 8.699], [5.735, 4.546, 11.644], [5.512, 8.609, 9.753], [6.828, 6.738, 12.648], [2.26, 1.358, 6.964], [3.602, 4.779, 7.233], [3.718, 9.927, 8.457], [9.319, 0.956, 11.532], [2.317, 4.683, 5.041], [7.67, 2.828, 9.869], [3.082, 2.953, 13.978], [7.567, 8.204, 8.289], [1.594, 2.268, 5.815], [10.159, 4.002, 5.204], [4.715, 6.122, 5.312], [6.066, 3.047, 6.118], [1.059, 5.656, 16.252], [5.617, 0.875, 9.695], [0.318, 7.854, 7.723], [0.245, 6.421, 8.497], [1.693, 9.611, 10.349], [8.157, 9.908, 6.188], [3.986, 1.696, 14.515], [4.162, 3.597, 8.175], [9.402, 2.557, 11.801], [2.94, 6.457, 12.742], [7.372, 3.883, 5.594], [3.384, 2.216, 7.776], [7.768, 0.681, 8.33], [3.17, 9.232, 7.081], [5.41, 7.195, 6.322], [4.024, 3.823, 9.764], [6.828, 6.379, 10.063], [9.019, 1.35, 16.531], [5.585, 6.609, 7.837], [2.811, 0.039, 6.188], [4.003, 10.09, 11.197], [9.612, 7.793, 6.602], [8.996, 4.578, 7.478], [4.389, 8.449, 6.39], [5.712, 3.369, 7.69], [2.704, 7.834, 15.223], [4.187, 0.056, 23.53], [1.542, 2.446, 13.829], [5.659, 0.057, 22.145], [2.694, 0.037, 19.824], [2.894, 8.813, 23.902], [8.179, 7.055, 21.951], [9.155, 7.212, 15.814], [1.706, 5.378, 20.222], [0.382, 1.012, 14.406], [8.183, 3.556, 21.952], [7.013, 3.491, 18.08], [4.187, 3.556, 23.533], [6.771, 5.309, 22.436], [5.762, 0.049, 17.883], [3.107, 3.589, 19.824], [5.654, 7.057, 22.143], [0.088, 1.806, 23.953], [0.088, 8.807, 23.955], [5.698, 5.192, 18.544], [1.87, 3.639, 18.149], [5.73, 1.854, 18.751], [2.463, 6.557, 18.036], [6.685, 9.138, 20.242], [2.934, 0.057, 21.944], [5.335, 8.805, 23.958], [4.18, 6.336, 13.841], [9.439, 3.556, 23.533], [6.323, 7.862, 15.009], [1.521, 5.311, 22.431], [0.276, 8.09, 13.965], [7.49, 8.595, 17.752], [4.122, 1.607, 19.902], [1.524, 1.808, 22.43], [0.403, 7.059, 22.14], [9.628, 4.418, 17.338], [6.774, 1.806, 22.438], [9.08, 1.41, 18.147], [1.842, 0.596, 18.086], [3.229, 7.16, 19.785], [0.663, 5.355, 18.39], [5.659, 3.557, 22.146], [7.047, 5.121, 20.182], [1.523, 8.809, 22.428], [0.408, 0.058, 22.139], [0.086, 5.308, 23.955], [5.332, 5.308, 23.959], [4.226, 5.305, 19.998], [8.2, 3.554, 19.841], [9.437, 7.057, 23.532], [8.185, 0.05, 21.952], [10.147, 3.67, 19.573], [9.235, 4.657, 14.55], [1.37, 10.087, 15.412], [0.031, 6.05, 14.673], [2.932, 3.559, 21.949], [9.442, 0.054, 23.532], [8.145, 5.309, 23.906], [8.148, 1.809, 23.907], [0.539, 2.141, 18.431], [2.892, 5.312, 23.902], [0.021, 1.996, 16.187], [2.691, 8.062, 12.422], [6.772, 8.807, 22.436], [2.927, 7.066, 21.946], [0.406, 3.559, 22.14], [2.895, 1.809, 23.901], [4.184, 7.058, 23.531], [5.336, 1.806, 23.958], [3.112, 5.9, 16.001], [1.843, 8.729, 20.277], [8.145, 8.806, 23.909], [8.112, 4.334, 16.185], [1.737, 8.851, 14.304], [6.588, 5.097, 14.854], [9.782, 6.951, 18.504], [3.188, 4.146, 15.054], [8.472, 8.886, 14.081], [5.904, 2.06, 15.156], [6.565, 9.935, 15.87], [1.568, 1.867, 20.258], [3.411, 5.759, 11.373], [5.903, 8.911, 18.863], [3.18, 1.054, 16.445], [5.371, 7.247, 18.911], [4.552, 3.463, 18.34], [9.072, 0.062, 15.581], [8.52, 7.268, 17.416], [4.123, 9.181, 19.327], [6.99, 1.96, 20.257], [7.863, 2.327, 15.87], [5.967, 6.489, 14.192], [4.836, 5.761, 16.794]]}, "structure_after_r2SCAN": {"cell_angstrom": [10.5, 10.5, 29.0], "elements": "O Si Si Si O O O Si O O O Si Si O Si O Si Si Si O Si O O Si O O O Si Si O O O O O Si O O Si O O Si O O O O Si O O Si O O O O Si O Si O O O Si Si O O Si O O O O O O O O Hf O O Hf O O O O Hf O O Hf Hf O Hf O O O Hf O Hf O O O O O Hf O Hf O O O Hf O O Hf O O Hf Hf O O Hf O O O O Hf Hf O O O O Hf O Hf O O Hf O O O Hf O O O Hf O Hf O O Hf V O O O Ag Ag Ag O O V Ag O O O V O O O V O", "tags": "11100011111001000110111001011001110001011000001100101011000001110010000121212211121221122211111221212111221211112122221122111122221211222222112111111111111111111111", "positions_angstrom": [[3.503, 3.435, 12.392], [4.171, 4.34, 11.259], [6.336, 7.468, 9.009], [1.159, 3.825, 5.83], [6.919, 7.622, 5.846], [6.469, 1.469, 6.067], [10.112, 4.144, 9.76], [8.857, 3.66, 10.682], [9.684, 0.291, 12.856], [7.777, 0.574, 11.01], [1.661, 5.974, 13.275], [8.874, 3.632, 6.155], [10.361, 4.846, 8.331], [7.564, 6.21, 17.189], [3.841, 4.795, 5.634], [1.033, 4.197, 7.417], [7.846, 0.888, 6.744], [7.182, 1.322, 9.686], [4.75, 10.078, 9.696], [4.77, 3.497, 5.235], [6.841, 5.646, 11.524], [10.196, 0.782, 10.181], [2.051, 10.39, 12.942], [8.081, 8.376, 6.729], [1.217, 0.791, 8.067], [8.292, 4.937, 11.476], [1.856, 8.238, 7.247], [2.63, 9.645, 11.626], [0.652, 10.37, 9.284], [8.982, 2.022, 6.449], [10.392, 9.069, 8.699], [5.75, 4.45, 11.571], [5.536, 8.672, 9.724], [6.624, 6.679, 12.732], [2.26, 1.358, 6.964], [3.602, 4.779, 7.233], [3.718, 9.927, 8.457], [9.275, 0.998, 11.488], [2.317, 4.683, 5.041], [7.685, 2.876, 9.822], [3.037, 3.058, 13.928], [7.567, 8.204, 8.289], [1.594, 2.268, 5.815], [10.159, 4.002, 5.204], [4.715, 6.122, 5.312], [6.066, 3.047, 6.118], [1.044, 5.983, 16.083], [5.607, 0.956, 9.606], [0.318, 7.854, 7.723], [0.245, 6.421, 8.497], [1.688, 9.708, 10.341], [8.157, 9.908, 6.188], [3.985, 1.823, 14.441], [4.162, 3.597, 8.175], [9.371, 2.595, 11.787], [3.001, 6.569, 12.638], [7.372, 3.883, 5.594], [3.384, 2.216, 7.776], [7.768, 0.681, 8.33], [3.17, 9.232, 7.081], [5.41, 7.195, 6.322], [3.977, 3.823, 9.744], [6.759, 6.422, 10.118], [8.982, 1.516, 16.484], [5.585, 6.609, 7.837], [2.811, 0.039, 6.188], [4.044, 10.212, 11.146], [9.612, 7.793, 6.602], [8.996, 4.578, 7.478], [4.389, 8.449, 6.39], [5.712, 3.369, 7.69], [2.76, 8.075, 15.109], [4.199, 0.479, 23.33], [1.513, 2.521, 13.773], [5.672, 0.48, 21.945], [2.69, 0.443, 19.642], [2.907, 9.237, 23.702], [8.192, 7.478, 21.75], [9.253, 7.543, 15.604], [1.764, 5.812, 20.019], [0.287, 1.151, 14.364], [8.195, 3.979, 21.752], [7.061, 3.853, 17.895], [4.199, 3.98, 23.332], [6.784, 5.732, 22.236], [5.868, 0.417, 17.686], [3.166, 3.991, 19.631], [5.667, 7.481, 21.942], [0.1, 2.229, 23.753], [0.1, 9.231, 23.755], [5.756, 5.618, 18.309], [1.915, 4.01, 17.984], [5.764, 2.253, 18.522], [2.588, 6.822, 17.81], [6.703, 9.466, 20.032], [2.946, 0.48, 21.744], [5.347, 9.228, 23.758], [4.146, 6.438, 13.816], [9.451, 3.979, 23.333], [6.507, 7.945, 14.965], [1.533, 5.734, 22.231], [0.347, 8.281, 13.713], [7.533, 8.887, 17.56], [4.132, 2.021, 19.63], [1.537, 2.232, 22.229], [0.415, 7.483, 21.94], [9.802, 4.525, 17.209], [6.787, 2.23, 22.238], [9.077, 1.689, 18.084], [1.775, 0.975, 17.927], [3.267, 7.544, 19.587], [0.717, 5.719, 18.225], [5.671, 3.981, 21.945], [7.059, 5.539, 19.928], [1.536, 9.232, 22.228], [0.42, 0.481, 21.939], [0.098, 5.731, 23.755], [5.345, 5.731, 23.758], [4.297, 5.715, 19.797], [8.21, 3.956, 19.687], [9.449, 7.48, 23.332], [8.197, 0.474, 21.752], [10.165, 4.082, 19.481], [9.303, 4.854, 14.429], [1.274, 10.236, 15.346], [0.044, 6.289, 14.477], [2.944, 3.982, 21.748], [9.454, 0.478, 23.331], [8.158, 5.732, 23.706], [8.16, 2.232, 23.707], [0.5, 2.58, 18.267], [2.904, 5.736, 23.702], [-0.048, 2.196, 16.059], [2.777, 8.146, 12.272], [6.785, 9.23, 22.235], [2.94, 7.489, 21.746], [0.419, 3.982, 21.94], [2.908, 2.233, 23.701], [4.196, 7.482, 23.33], [5.348, 2.23, 23.758], [3.1, 6.093, 15.811], [1.881, 9.123, 20.053], [8.158, 9.229, 23.708], [8.24, 4.483, 16.085], [1.749, 9.057, 14.215], [6.67, 5.066, 14.802], [9.838, 7.276, 18.284], [3.136, 4.254, 15.002], [8.425, 9.048, 13.925], [5.898, 2.261, 15.043], [6.466, 10.098, 15.638], [1.59, 2.282, 20.066], [3.512, 5.834, 11.3], [5.906, 9.309, 18.655], [3.134, 1.289, 16.344], [5.335, 7.635, 18.547], [4.604, 3.914, 18.11], [9.016, 0.231, 15.528], [8.581, 7.602, 17.19], [4.169, 9.6, 19.164], [6.957, 2.378, 20.059], [7.841, 2.497, 15.802], [5.903, 6.513, 14.437], [4.989, 6.173, 16.315]]}, "run_times": ["melt and quench of 2 cells with the learned potential PET-MAD, 64 runs (164 atoms): 2,254 to 5,257 s each on 4 vCPUs (AMD EPYC, Intel Xeon).", "r²SCAN relaxation, 126 runs (164 atoms): 85 to 1,202 s each on 16 vCPUs (AMD EPYC, Intel Xeon).", "HSE06 single point, 4 runs (164 atoms): 884 to 1,703 s each on 16 vCPUs (Intel Xeon)."]}